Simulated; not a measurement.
{"formula": "MgZn4O5", "space_group": "P3m1", "property": "surface energy and band edges", "of": {"face": "(1 1 -2 0)", "termination": "MgZn4O5, with MgZn4O5 at 1.62 Å beneath it as cut"}, "method": {"name": "r²SCAN on a slab, with HSE06 for the band edges that are marked so", "program": "dft", "known_error": "In our tests on ten faces, ionisation energies were on average 0.4 eV off in HSE06 and 0.8 in r²SCAN, and up to 1.1 and 1.7 too low (MgO), and seven faces' affinities 0.3 and 0.4 eV off on average, and up to 0.9 and 1.2; the surface energy is untested."}, "notes": ["The cut breaks 11.0 Zn–O (1.97 to 1.98 Å) and 2.7 Mg–O (1.96 Å) bonds per nm², for the two new faces together.", "The slab is bare and stoichiometric. A learned potential (PET-OMat) chose its cut and starting positions, from which r²SCAN relaxed it, with its middle held. A reconstruction may have been missed.", "The remaining notes are on the crystal's structure and ground state.", "The gap of an oxide of Zn, Cd, In or tetravalent Sn in r²SCAN is often half the real one."], "structure": {"cell": {"a": 3.245, "c": 25.895}, "sites": [["Mg", "1a", 0, 0, 0], ["Mg", "1a", 0, 0, 0.1993], ["Zn", "1a", 0, 0, 0.3981], ["Zn", "1a", 0, 0, 0.5985], ["Zn", "1a", 0, 0, 0.799], ["Zn", "1b", "1/3", "2/3", 0.0984], ["Zn", "1b", "1/3", "2/3", 0.2978], ["Zn", "1b", "1/3", "2/3", 0.4983], ["Zn", "1b", "1/3", "2/3", 0.6988], ["Zn", "1b", "1/3", "2/3", 0.8992], ["O", "1a", 0, 0, 0.1229], ["O", "1a", 0, 0, 0.3215], ["O", "1a", 0, 0, 0.522], ["O", "1a", 0, 0, 0.7224], ["O", "1a", 0, 0, 0.9235], ["O", "1b", "1/3", "2/3", 0.0221], ["O", "1b", "1/3", "2/3", 0.2214], ["O", "1b", "1/3", "2/3", 0.4218], ["O", "1b", "1/3", "2/3", 0.6222], ["O", "1b", "1/3", "2/3", 0.8227]], "relaxed_in": "r²SCAN", "starting_structure": "a calculated one from the Materials Project", "slab": {"atoms": 220, "thickness_A": 17.9, "surface_cell": {"a": 5.62, "b": 25.89, "gamma": 90.0}}}, "values": {"surface_energy_J_per_m2": 1.24, "ionisation_energy_eV": 5.89, "electron_affinity_eV": 4.43, "ionisation_energy_hse06_eV": 6.72, "electron_affinity_hse06_eV": 3.99, "gap_at_face_eV": 1.46, "tensile_surface_stress_averaged_over_directions_N_per_m": -0.6, "outer_atoms_move_out_from_slab_middle_A": {"Mg": -0.06, "Zn": -0.25, "O": 0.0}}, "measured": ["Measured on Zn0.8Mg0.2O (P63mc): electron affinity 3.7 eV (film, UPS and UV-vis Tauc gap)."], "ground_state": {"method": "r²SCAN", "program": "dft", "energy_above_hull_meV_per_atom": 22, "magnetic_order": "none"}, "run_times": {"this_property": ["The learned potential PET-OMat, first guess at the structure, which DFT may not use (20 atoms): 8 s on 4 vCPUs (AMD EPYC).", "The learned potential PET-OMat, screening and relaxations of candidate slabs, 8 runs: from 7 s (at most 128 atoms) to 4.1 min (at most 200 atoms, 5 faces) on 16 vCPUs, summing to 12 min.", "r²SCAN single point, 16 runs: from 20 s (80 atoms, 4 k-points, cell with vacuum) to 7.7 min (120 atoms, 51 k-points, cell with vacuum) on 16 vCPUs (AMD EPYC), summing to 44 min.", "r²SCAN single point, 3 runs (20 atoms): from 28 s (63 k-points) to 29 s (60 k-points) on 4 vCPUs (AMD EPYC), summing to 86 s.", "r²SCAN single point, 2 runs (220 atoms, 30 k-points, cell with vacuum): 11 min each on 32 vCPUs (AMD EPYC).", "r²SCAN single point, 3 runs: from 13 s (20 atoms, 63 k-points) to 2.8 min (80 atoms, 7 k-points, cell with vacuum) on 4 vCPUs, summing to 3.8 min.", "r²SCAN single point (140 atoms, 4 k-points, cell with vacuum): 53 s on 16 vCPUs (AMD EPYC).", "r²SCAN relaxation in a fixed cell (80 atoms, 5 k-points, cell with vacuum, 4 steps): 2.5 min on 4 vCPUs (Intel Xeon 6975P-C).", "r²SCAN relaxation in a fixed cell (140 atoms, 3 k-points, cell with vacuum, 4 steps): 1.7 min on 16 vCPUs (AMD EPYC).", "r²SCAN relaxation in a fixed cell, 2 runs (cell with vacuum): 81 s (120 atoms, 5 k-points, 5 steps) and 2.1 min (220 atoms, 3 k-points, 4 steps) on 16 vCPUs (AMD EPYC).", "r²SCAN single point with band energies, 2 runs (cell with vacuum): 2.7 min (120 atoms, 7 k-points, bands at 16 k-points) and 7.5 min (220 atoms, 4 k-points, bands at 14 k-points) on 16 vCPUs (AMD EPYC).", "r²SCAN single point with band energies, 2 runs (20 atoms, bands at 1 k-point): 9 s (49 k-points) and 21 s (144 k-points) on 4 vCPUs (AMD EPYC).", "HSE06 single point (20 atoms, 144 k-points): 56 s on 16 vCPUs (Intel Xeon 6975P-C).", "HSE06 single point, 2 runs (cell with vacuum): 2.8 min (80 atoms, 4 k-points) and 6.1 min (140 atoms, 3 k-points) on 16 vCPUs (AMD EPYC).", "Together these used 34 vCPU-hours.", "These runs were for 7 cuts of its faces together."]}}